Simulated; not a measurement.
{"formula": "Ag5CuCl8", "space_group": "I-4", "property": "relaxed structure and formation energy", "method": {"name": "r²SCAN+rVV10", "program": "dft", "known_error": "On compounds with a large volume per atom in our tests, it missed measured formation enthalpies by 0.06 eV per atom and volumes by 1.7% on average. Its competing phases and elements may have used any of our builds. Put on one zero, their energies agreed within 0.13 meV per atom in nine of ten, but about one magnetic run in fifty ended in another state."}, "notes": ["The hull is built from a list of measured and predicted phases of these elements, in the same method. Most of those were relaxed by a learned potential and then loosely by DFT, which in a few left the potential's cell as it was.", "In our tests the cohesive energies of 22 transition metals missed by 0.4 eV per atom on average, and a compound carries its elements' errors in proportion.", "The states at the Fermi level are averaged over about 0.1 eV.", "A label such as Ag1 counts that element's sites, in the structure's order.", "The formation energy is relative to fcc Ag, fcc Cu and Cl₂ molecules.", "Our list of phases has no other structure of this formula, so none was compared.", "r²SCAN binds monovalent Cu in halides too weakly against divalent Cu and the metal, by 0.3 to 0.5 eV for each Cu atom in our tests against measurement. So it makes the real CuCl, CuBr and CuI unstable, and halides with less Cu too stable.", "Without a U, r²SCAN+rVV10 can turn an insulating oxide or halide with moments into a metal.", "r²SCAN+rVV10 can give a metal moments that are too large, or that the real one lacks, and can choose the wrong order."], "values": {"formation_energy_eV_per_atom": -0.659, "energy_above_hull_meV_per_atom": 36, "cohesive_energy_eV_per_atom": 2.84, "band_gap_eV": 0.0, "states_at_fermi_level_per_eV_per_atom": 0.5, "unenhanced_sommerfeld_coefficient_mJ_per_K2_per_mol_of_atoms": 1.19, "density_g_per_cm3": 4.75, "volume_Å3_per_atom": 22.12, "magnetic_order": "ferromagnetic", "kind_of_order_is_decided_in_this_method": true, "net_moment_μB_per_formula_unit": 1.7, "dimensions_of_bonding": 3, "is_polar": false, "nearest_neighbours_Å": {"Cu–Cl": 2.28, "Ag–Cl": 2.58}, "neighbours": {"Ag1": "4 Cl at 2.60 Å [AgCl₄, with angles of 97 and 139°]", "Ag2": "6 Cl at 2.58 to 2.97 Å [AgCl₆ octahedron, uneven bonds, angles 74 to 113°]", "Cu": "4 Cl at 2.28 Å [CuCl₄, with angles of 95 and 144°]", "Cl1": "1 Cu at 2.28 Å and 3 Ag (1 at 2.62, 1 at 2.68 and 1 at 2.97 Å)", "Cl2": "4 Ag at 2.58 to 2.76 Å"}, "shortest_distances_of_other_pairs_Å": {"Ag–Ag": 3.43, "Ag–Cu": 3.64}, "lowest_mixture_of_other_formulas": [{"formula": "Ag5Cl6", "space_group": "C2/m", "share_of_atoms": 0.786, "formation_energy_eV_per_atom": -0.666, "structure_is_from": "Alexandria"}, {"formula": "CuCl2", "space_group": "C2/m", "share_of_atoms": 0.214, "formation_energy_eV_per_atom": -0.804, "structure_is_from": "the Materials Project"}], "energy_above_that_mixture_meV_per_atom": 36}, "structure": {"cell": {"a": 8.791, "c": 8.014}, "sites": [["Ag", "2a", 0, 0, 0], ["Ag", "8g", 0.207, 0.2618, 0.6071], ["Cu", "2c", 0, 0.5, 0.25], ["Cl", "8g", 0.0282, 0.2542, 0.3369], ["Cl", "8g", 0.0544, 0.2712, 0.8857]], "relaxed_in": "r²SCAN+rVV10", "before_relaxation": {"source": "a calculated one from the Alexandria database", "space_group": "I-4", "cell": {"a": 9.607, "c": 7.71}, "sites": [["Ag", "2a", 0, 0, 0], ["Ag", "8g", 0.2404, 0.2514, 0.6091], ["Cu", "2c", 0, 0.5, 0.25], ["Cl", "8g", 0.0506, 0.2843, 0.3593], ["Cl", "8g", 0.0722, 0.2384, 0.8656]]}}, "notes_on_the_results": {"notes": ["DFT reaches this structure both by itself and after a learned potential has taken the relaxation's first steps. No distortion of lower symmetry was looked for, except any that an order of spins or orbitals brings, so the crystal may be unstable against one.", "Through its 4 Cl, Ag1 shares edges with 4 Ag, and corners with 4 Ag (Ag–Cl–Ag 112°). Through its 6 Cl, Ag2 shares edges with 3 Ag and 1 Cu, and corners with 9 Ag (Ag–Cl–Ag 112 to 149°) and 1 Cu. Through its 4 Cl, Cu shares edges with 4 Ag, and corners with 4 Ag.", "Its Fermi level lies about 0.3 eV below a gap of about 2.2 eV, with 2 holes between them for every 14 atoms."]}, "run_times": {"relaxation_and_ground_state": ["The learned potential PET-MAD, first guess at the structure, which DFT may not use (14 atoms): 12 s on 4 vCPUs (Intel Xeon).", "r²SCAN+rVV10 single point, 4 runs (14 atoms): from 20 s (3×3×3 k-mesh, spin-polarised) to 37 s (4×4×4 k-mesh, spin-polarised, light settings) on 4 vCPUs (Intel Xeon), summing to 1.7 min.", "r²SCAN+rVV10 single point, 24 runs (spin-polarised): from 9 s (14 atoms, 96 k-points, light settings) to 7.9 min (56 atoms, 96 k-points) on 16 vCPUs, summing to 21 min.", "r²SCAN+rVV10 relaxation, 3 runs (14 atoms, spin-polarised): from 7 s (45 k-points, 2 steps) to 27 s (45 k-points, 7 steps) on 16 vCPUs, summing to 55 s.", "r²SCAN+rVV10 single point with band energies, 2 runs (14 atoms, 384 k-points, spin-polarised): 54 s (bands at 3 k-points) and 88 s (bands at 130 k-points) on 16 vCPUs.", "Together these used 6.6 vCPU-hours."]}}